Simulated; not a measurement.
{"material": "amorphous Si₇₈P₂₂ oxide", "family": "silicate glasses and oxynitrides", "design": {"base": "Si", "second": "P", "second_percent": 22, "third": null, "third_percent": 0, "fourth": null, "fourth_percent": 0, "nitrogen": 0}, "nominal_atomic_percent": {"O": 67.85, "P": 7.07, "Si": 25.08}, "method": "One cell of this glass, which learned potentials quenched from the melt and DFT then relaxed. One cell's values scatter about the glass's. Springs kept the hot anions from pairing. So fast a quench leaves more disorder than a real glass has, and the composition may really crystallise or unmix. VASP then calculated the cells in r²SCAN+rVV10 at one k-point, without spin. A cell counts as relaxed if no force is over 0.15 eV/Å. A learned potential proposes how the ions follow a strain or a field, and directions in which it slides are pinned. That can leave one cell's modulus a fifth too high. The moduli are Voigt's averages, an upper bound. Neighbours are counted within 1.32 times the cation's usual distance to its three nearest anions, and their means are over the cations. The mean bond length averages each kind of bond's median. The formation energy is from the elements' crystals and molecules, whose runs had their own cutoff and k-meshes, with no correction. The electrons' responses are plain r²SCAN's. The spectrum is of independent electrons on a finer mesh, with the empty bands raised by HSE06's shift. Tauc's line is fitted where α is 30,000 to 200,000 per cm, and no gap is given where it ends well below the cells' lowest transitions. The index is at 633 nm, from ε∞ in a finite field, with that spectrum's dispersion.", "check_against_measurements": {"summary": "Against measurements on dense films and bulk glasses of oxides and oxynitrides, this method's mean error, and its root-mean-square error in a change, were: density 1% low and 5% (45 cases); Young's modulus 18% low and 21% (29 cases); index 1% high and 3% (34 cases); dielectric constant κ 3% low and 37% (76 cases); Tauc gap 13% low and 23% (31 cases, and 1 with no value). Over amorphous materials of all sorts, they were 1% high and 2% for 50 bond lengths, and 1% high and 13% for 53 coordination numbers. No formation energy or thermal conductivity was compared.", "properties": {"density": {"bar": "met", "least_change_taken_as_resolved": "12%"}, "Young's modulus": {"bar": "missed, with an error in a change of 21% (23% among films), against a bar of 11% and 64% for predicting no change", "least_change_taken_as_resolved": "26%"}, "refractive index": {"bar": "missed, with an error in a change of 4.1% among films, against a bar of 3.5% and 19% for predicting no change", "least_change_taken_as_resolved": "7%"}, "dielectric constant κ": {"bar": "missed, with an error in a change of 37% (45% among films), against a bar of 15% and 90% for predicting no change", "least_change_taken_as_resolved": "45%"}, "Tauc gap": {"bar": "missed, with an error in a change of 23%, against a bar of 9% and 39% for predicting no change", "least_change_taken_as_resolved": "26%"}, "mean bond length": {"bar": "missed, with an error in a change of 2.7% among films, against a bar of 2% and 22% for predicting no change", "least_change_taken_as_resolved": "4%"}, "mean coordination number": {"bar": "missed, with an error in a change of 13% (15% among films), against a bar of 10% and 69% for predicting no change", "least_change_taken_as_resolved": "17%"}}}, "atoms_in_the_cell": {"O": 65, "P": 6, "Si": 25}, "density_g_per_cm3": 2.39, "youngs_modulus_gpa": 68.694, "mean_coordination": 4.065, "mean_bond_length_angstrom": 1.607, "formation_energy_ev_per_atom": -2.813, "bulk_modulus_gpa": 38.067, "shear_modulus_gpa": 28.64, "failures": [], "structure_from_the_learned_potential": {"cubic_cell_side_angstrom": 11.034, "positions_angstrom": {"O": [[5.676, 7.332, 10.234], [1.633, 8.073, 0.562], [8.156, 7.942, 3.576], [6.259, 3.83, 2.244], [2.854, 9.847, 1.731], [8.876, 6.323, 6.362], [10.351, 1.851, 7.784], [4.606, 5.638, 5.704], [9.889, 3.361, 2.357], [1.939, 5.694, 1.535], [4.392, 9.831, 3.76], [0.749, 3.369, 6.271], [5.568, 3.322, 4.698], [6.664, 2.797, 9.01], [7.631, 0.378, 9.398], [3.018, 3.673, 5.441], [7.809, 1.392, 7.036], [6.743, 9.922, 5.084], [1.263, 0.104, 10.206], [1.493, 5.888, 5.371], [9.64, 1.509, 5.246], [5.247, 0.119, 1.688], [3.671, 3.937, 2.388], [6.845, 1.471, 3.297], [10.6, 8.181, 7.121], [7.226, 9.336, 10.928], [0.354, 0.654, 3.638], [8.901, 3.701, 6.678], [1.232, 9.965, 7.93], [9.182, 10.487, 3.956], [1.357, 8.31, 3.089], [1.879, 1.553, 8.034], [5.0, 4.892, 9.375], [5.125, 8.557, 1.426], [10.735, 7.453, 4.653], [3.125, 7.073, 4.09], [4.391, 10.155, 6.356], [9.998, 7.669, 1.537], [1.771, 8.574, 5.708], [10.145, 3.868, 10.862], [9.687, 10.361, 10.587], [9.619, 5.274, 8.686], [0.803, 3.811, 8.856], [5.635, 9.276, 8.373], [8.675, 8.856, 5.614], [5.219, 5.996, 3.355], [10.582, 1.405, 0.724], [7.252, 9.924, 2.821], [1.314, 3.219, 1.14], [4.9, 5.569, 0.824], [5.461, 0.756, 7.878], [8.118, 3.614, 4.056], [7.107, 5.151, 7.864], [7.324, 7.095, 1.261], [0.548, 6.008, 10.28], [5.281, 7.837, 5.116], [3.514, 10.647, 8.732], [8.73, 5.557, 2.693], [5.025, 3.57, 7.196], [1.407, 3.953, 3.568], [7.764, 0.637, 0.937], [10.91, 10.495, 5.83], [0.46, 10.055, 1.439], [3.098, 6.455, 10.243], [10.304, 4.685, 4.505]], "P": [[1.529, 9.015, 1.774], [9.353, 4.369, 3.441], [4.809, 10.368, 7.892], [8.02, 9.376, 4.217], [4.488, 6.646, 4.553], [10.382, 0.278, 4.617]], "Si": [[5.002, 4.819, 2.186], [4.53, 3.976, 5.742], [2.089, 4.196, 2.162], [5.192, 9.485, 5.097], [1.947, 0.096, 8.739], [8.658, 5.12, 7.396], [0.736, 2.666, 7.722], [11.024, 11.003, 0.179], [6.803, 0.309, 2.185], [6.907, 1.331, 8.366], [8.696, 7.154, 2.164], [4.439, 9.823, 2.138], [0.642, 9.279, 6.633], [9.19, 2.131, 6.683], [6.375, 8.097, 0.451], [4.666, 6.096, 10.369], [1.489, 4.285, 5.145], [10.744, 2.963, 1.025], [9.694, 7.616, 5.881], [6.69, 3.033, 3.58], [1.775, 6.499, 0.14], [5.978, 4.126, 8.376], [1.381, 7.39, 4.622], [8.098, 10.661, 10.73], [10.784, 4.753, 9.663]]}}, "structure_relaxed_by_dft": {"cubic_cell_side_angstrom": 11.023, "positions_angstrom": {"O": [[5.668, 7.33, 10.224], [1.623, 8.075, 0.564], [8.156, 7.942, 3.572], [6.262, 3.828, 2.234], [2.851, 9.83, 1.734], [8.861, 6.313, 6.335], [10.34, 1.846, 7.785], [4.584, 5.626, 5.696], [9.89, 3.368, 2.358], [1.928, 5.698, 1.54], [4.389, 9.818, 3.762], [0.747, 3.36, 6.271], [5.57, 3.328, 4.695], [6.65, 2.794, 9.002], [7.621, 0.374, 9.392], [2.999, 3.653, 5.408], [7.8, 1.386, 7.027], [6.744, 9.918, 5.079], [1.271, 0.098, 10.208], [1.497, 5.873, 5.342], [9.639, 1.507, 5.242], [5.246, 0.114, 1.679], [3.669, 3.94, 2.383], [6.842, 1.469, 3.298], [10.591, 8.177, 7.111], [7.215, 9.331, 10.935], [0.348, 0.674, 3.623], [8.892, 3.697, 6.662], [1.23, 9.977, 7.911], [9.176, 10.482, 3.951], [1.363, 8.306, 3.084], [1.888, 1.563, 8.044], [4.984, 4.885, 9.372], [5.123, 8.532, 1.443], [10.729, 7.45, 4.644], [3.134, 7.069, 4.08], [4.391, 10.139, 6.36], [10.015, 7.663, 1.541], [1.781, 8.564, 5.707], [10.112, 3.856, 10.845], [9.684, 10.344, 10.575], [9.586, 5.267, 8.672], [0.79, 3.818, 8.855], [5.632, 9.26, 8.372], [8.666, 8.852, 5.606], [5.223, 5.985, 3.359], [10.571, 1.401, 0.735], [7.249, 9.913, 2.823], [1.312, 3.228, 1.11], [4.892, 5.58, 0.825], [5.453, 0.746, 7.874], [8.119, 3.615, 4.049], [7.074, 5.14, 7.827], [7.337, 7.081, 1.262], [0.522, 6.01, 10.28], [5.284, 7.823, 5.111], [3.516, 10.631, 8.727], [8.756, 5.562, 2.717], [4.992, 3.554, 7.191], [1.392, 3.927, 3.544], [7.773, 0.639, 0.94], [10.906, 10.484, 5.801], [0.464, 10.053, 1.453], [3.081, 6.456, 10.236], [10.312, 4.652, 4.517]], "P": [[1.525, 9.009, 1.776], [9.358, 4.363, 3.448], [4.807, 10.349, 7.89], [8.018, 9.371, 4.214], [4.49, 6.636, 4.55], [10.372, 0.283, 4.601]], "Si": [[5.004, 4.82, 2.179], [4.506, 3.959, 5.732], [2.087, 4.193, 2.149], [5.194, 9.474, 5.099], [1.954, 0.1, 8.738], [8.63, 5.117, 7.376], [0.737, 2.667, 7.724], [11.016, 10.989, 0.188], [6.802, 0.308, 2.183], [6.898, 1.326, 8.36], [8.708, 7.154, 2.171], [4.436, 9.808, 2.14], [0.645, 9.277, 6.62], [9.182, 2.126, 6.677], [6.374, 8.078, 0.457], [4.652, 6.099, 10.355], [1.46, 4.27, 5.122], [10.73, 2.962, 1.019], [9.684, 7.609, 5.872], [6.689, 3.033, 3.576], [1.755, 6.502, 0.142], [5.952, 4.117, 8.363], [1.39, 7.384, 4.612], [8.096, 10.646, 10.72], [10.749, 4.757, 9.654]]}}, "run_times": ["melt and quench on the learned potential PET-MAD-S 1.6, 6 runs (96 to 103 atoms): 3,250 to 7,016 s each on 4 vCPUs (AMD EPYC, Intel Xeon).", "r²SCAN+rVV10 relaxation in VASP, 6 runs (96 to 103 atoms): 324 to 518 s each on 16 vCPUs (AMD EPYC, Intel Xeon).", "r²SCAN response to a field in VASP, 4 runs (96 to 103 atoms): 623 to 1,949 s each on 16 vCPUs (AMD EPYC, Intel Xeon).", "r²SCAN response to a field in VASP (again, by damped steps, as the Born charges had missed their sum rule), 3 runs (99 to 103 atoms): 948 to 2,749 s each on 16 vCPUs (AMD EPYC, Intel Xeon).", "r²SCAN+rVV10 force constants in VASP, 4 runs (96 to 103 atoms): 485 to 705 s each on 16 vCPUs (AMD EPYC, Intel Xeon).", "r²SCAN+rVV10 elastic constants in VASP, 6 runs (96 to 103 atoms): 597 to 1,178 s each on 16 vCPUs (AMD EPYC).", "HSE06 levels in VASP, 4 runs (96 to 103 atoms): 113 to 207 s each on 16 vCPUs (AMD EPYC, Intel Xeon).", "r²SCAN optical spectrum in VASP, 4 runs (96 to 103 atoms): 426 to 812 s each on 16 vCPUs (AMD EPYC, Intel Xeon)."]}